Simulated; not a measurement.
{"layers_of": "(CH3)3CN", "formula": "C4H9N", "series": "Only the coverage changes.", "face": "tetragonal MoSi₂(112)", "about": "Part of a network of reactions for the thermal atomic layer deposition of MoSi2 on itself. The slab was cut from the crystal at rev-vdW-DF2's lattice (a = 3.215, c = 7.867 Å), and is 8.3 Å thick, with its lowest 57% of atoms held and Si outermost. In rev-vdW-DF2 it had the lowest surface energy of 19 endings of 9 low-index faces that aren't polar, each in its smallest cell, at chemical potentials midway between those of the film's equilibria with its two neighbouring solids. In rev-vdW-DF2's tests of this slab with Cl, CO and an adatom, a finer k-mesh than the energies' moved an energy of adsorption by up to 0.02 eV (1.8%), a wider cell (where the site was the same) by 0.03 eV (2.3%), and more held layers by 0.09 eV (7.4%), where the percentages are of those energies' mean size. Its outer atoms shift off their symmetric places, in patterns that lie within 0.02 eV a cell of one another. The film is taken to be this form of the crystal, though it may grow in another, or be amorphous.", "method": "Plane-wave PAW DFT in our DFT code. rev-vdW-DF2 made the structures and vibrations, from starts that learned potentials proposed, and r²SCAN+rVV10, optB88-vdW and RPBE are single points on those structures. optB88-vdW is close kin to rev-vdW-DF2, so their agreement shows little. RPBE has no dispersion, so it binds large fragments too weakly, to the slab and to each other. A star marks what is adsorbed. Energies are electronic, with no zero-point energy unless they say so. PET-MAD ran with D3 dispersion. The slab is Mo32Si80, with its lowest 64 atoms held, in a cell of 1.65 nm² by 27.5 Å, with a dipole correction. Its k-mesh is 2×2 shifted for structures and 2×2 shifted for energies, which are extrapolated from a Gaussian smearing of 0.2 eV. Each energy had a search for lower electronic states. rev-vdW-DF2's also tested for a magnet, and the other methods have spin only where it found one. Each layer is the lowest that was found with every copy whole and touching the slab, and with no atom of the slab over about 1.8 Å from its site. It has to repeat with the cell, so an order that doesn't fit is missed. Copies may not come within bonding distance, of about 1.25 single bonds, except by metal, Si or B atoms, or as bare P. Nothing here tests a layer against breaking up, or against a compound of the film. The cell holds only a few copies, and some counts can't pack evenly in it. So where the binding jumps, and by how much, depends on the cell as well as on the ligand. ", "known_errors": ["Against 9 binding energies of H, O and small molecules on Ru, Rh and Ir, derived from measurements, the mean absolute error was 0.33 eV (29% of the mean size) in rev-vdW-DF2, 0.49 (43%) in r²SCAN+rVV10, 0.33 (29%) in optB88-vdW and 0.29 (25%) in RPBE. In rev-vdW-DF2, all of them were too strong. RPBE's error is mostly that of NH₃ and two alkanes, which it binds too weakly or not at all. In rev-vdW-DF2, 7 differences between them of over 0.2 eV (0.61 on average) were 25% off, and 100% had the right sign. So rev-vdW-DF2 missed our pass mark (0.2 eV and 25%, with differences under 50% off and 85% right in sign). Trends between faces are barely tested. No measured case had a halogen, a precursor or a large ligand, or was on Mo or a compound.", "Against the 7 densest layers seen in vacuum on Ru and Rh, the mean absolute error was 0.10 of a layer (17% of the mean size) in rev-vdW-DF2, 0.14 (23%) in r²SCAN+rVV10, 0.10 (17%) in optB88-vdW and 0.08 (14%) in RPBE. Ours end where one more molecule binds by under 30 kT, partly at assumed temperatures, and Cl's and Br's were 56% and 31% too dense in rev-vdW-DF2, though slow sticking may limit the measured ones. Against 2 measured falls of binding with coverage on Ru, the mean absolute error was 0.18 eV (41% of the mean size) in rev-vdW-DF2, 0.15 (34%) in r²SCAN+rVV10, 0.18 (40%) in optB88-vdW and 0.07 (16%) in RPBE. So rev-vdW-DF2 met our pass mark (20% in the layers, and 0.2 eV and 50% in the falls). No measured case was of a large ligand, or on Mo or a compound.", "For 42 random fragments and faces, a search twice as long from another seed differed by 0.010 eV a copy on average over 216 counts (4% of their mean change with coverage), and 0.24 at worst, where no atom of the slab had moved by over 0.8 Å. Where one had, it was 0.037 eV a copy on average over 69 counts (11% of their mean change with coverage), and 0.23 at worst.", "In 54 random cases with no spin in the narrower cells, VASP's r²SCAN+rVV10 gave the changes in a copy's mean energy with coverage within 0.011 eV of this program's on average (2.4% of their mean size), and 0.05 eV at worst."], "search": "At each count the learned potential PET-MAD began 80 to 112 relaxations, of ordered and random arrangements and of changes to the lowest. Another learned potential also ranked the lowest, with short anneals. DFT relaxed up to 4 of each count, and a lower one may exist.", "reaction": "4 CH4(g) + NH3(g) → (CH3)3CN* + 5 H2(g)", "how_to_read": "A further copy's energy is the mean for those added since the row before. Structures have z from the clean slab's highest atom, and leave out H. Distances between copies leave out H.", "clean_face_in_rev-vdW-DF2": {"sides_Å": [[12.86, 0.0], [-0.01, 12.86]], "repeats_of_its_smallest_cell": 8, "work_function_eV": 4.59, "highest_atoms_Å": "Si 1.64 1.62 -1.59; Si 8.07 1.62 -1.59; Si 4.85 4.84 -1.59; Si 1.64 8.05 -1.60; Si 11.28 4.84 -1.60; Si 8.06 8.05 -1.60; Si 4.85 11.27 -1.59; Si 11.28 11.26 -1.59; Mo 12.04 2.40 -1.16; Mo 5.62 2.40 -1.16; Mo 2.40 5.62 -1.16; Mo 12.04 8.83 -1.16; Mo 8.83 5.62 -1.16; Mo 5.61 8.83 -1.16; Mo 2.39 12.04 -1.16; Mo 8.82 12.04 -1.16; Si 0.05 -0.01 -0.47; Si 6.48 -0.01 -0.47; Si 3.26 3.20 -0.47; Si 0.05 6.42 -0.47; Si 9.69 3.20 -0.47; Si 6.47 6.42 -0.47; Si 3.26 9.63 -0.47; Si 9.69 9.63 -0.47; Si 0.89 3.84 0.00; Si 7.32 3.83 0.00; Si 4.10 7.05 0.00; Si 0.89 10.26 0.00; Si 10.53 7.04 0.00; Si 7.31 10.26 0.00; Si 4.11 0.62 0.00; Si 10.53 0.62 0.00"}, "layers": [{"copies": 1, "per_nm²": 0.6, "each_further_copy_eV": {"rev-vdW-DF2": 1.71, "r²SCAN+rVV10": 2.05, "optB88-vdW": 1.6, "RPBE": 3.6, "range": "2.00 eV, 89% of their mean size (0.45 eV without RPBE)", "signs": "agree"}, "in_rev-vdW-DF2": {"copies_by_their_bonds": {"N to 1 Mo and 2 Si": 1}, "bonds_to_the_slab_Å": {"N–Mo": "2.31", "N–Si": "1.80 to 1.84"}, "mean_bader_charge_e": -1.42, "work_function_eV": 4.16, "largest_move_of_a_slab_atom_Å": 0.46, "structure_Å": "C 4.45 4.05 2.35; C 4.20 2.57 2.09; C 2.88 2.14 2.73; C 5.35 1.75 2.67; N 4.09 2.30 0.59"}}, {"copies": 2, "per_nm²": 1.2, "each_further_copy_eV": {"rev-vdW-DF2": 1.73, "r²SCAN+rVV10": 2.1, "optB88-vdW": 1.59, "RPBE": 3.68, "range": "2.09 eV, 92% of their mean size (0.51 eV without RPBE)", "signs": "agree"}, "mean_of_all_copies_eV": {"rev-vdW-DF2": 1.72, "r²SCAN+rVV10": 2.08, "optB88-vdW": 1.59, "RPBE": 3.64}, "in_rev-vdW-DF2": {"copies_by_their_bonds": {"N to 1 Mo and 2 Si": 2}, "bonds_to_the_slab_Å": {"N–Mo": "2.31", "N–Si": "1.80 to 1.84"}, "to_the_nearest_other_copy_Å": "4.02", "mean_bader_charge_e": -1.44, "work_function_eV": 3.87, "largest_move_of_a_slab_atom_Å": 0.42, "structure_Å": "C 4.39 4.08 2.37; C 4.21 2.59 2.10; C 2.90 2.10 2.75; C 5.39 1.80 2.67; N 4.10 2.32 0.60; C 10.49 10.83 2.37; C 9.00 10.64 2.10; C 8.22 11.82 2.67; C 8.52 9.33 2.75; N 8.74 10.53 0.60"}}, {"copies": 3, "per_nm²": 1.8, "each_further_copy_eV": {"rev-vdW-DF2": 1.88, "r²SCAN+rVV10": 2.2, "optB88-vdW": 1.75, "RPBE": 3.95, "range": "2.20 eV, 90% of their mean size (0.45 eV without RPBE)", "signs": "agree"}, "mean_of_all_copies_eV": {"rev-vdW-DF2": 1.77, "r²SCAN+rVV10": 2.12, "optB88-vdW": 1.65, "RPBE": 3.74}, "in_rev-vdW-DF2": {"copies_by_their_bonds": {"N to 1 Mo and 2 Si": 3}, "bonds_to_the_slab_Å": {"N–Mo": "2.31 to 2.33", "N–Si": "1.80 to 1.84"}, "to_the_nearest_other_copy_Å": "3.94 to 4.25", "mean_bader_charge_e": -1.45, "work_function_eV": 3.58, "largest_move_of_a_slab_atom_Å": 0.34, "structure_Å": "C 7.66 13.71 2.38; C 7.45 12.22 2.11; C 6.14 11.75 2.76; C 8.63 11.43 2.68; N 7.33 11.96 0.61; C 7.56 7.26 2.40; C 7.40 5.77 2.11; C 6.09 5.27 2.73; C 8.58 5.00 2.69; N 7.31 5.52 0.61; C -0.35 5.30 2.73; C 0.97 5.79 2.10; C 2.14 5.00 2.68; C 1.15 7.28 2.38; N 0.87 5.52 0.60"}}, {"copies": 4, "per_nm²": 2.4, "each_further_copy_eV": {"rev-vdW-DF2": 1.86, "r²SCAN+rVV10": 2.19, "optB88-vdW": 1.71, "RPBE": 3.98, "range": "2.27 eV, 93% of their mean size (0.48 eV without RPBE)", "signs": "agree"}, "mean_of_all_copies_eV": {"rev-vdW-DF2": 1.79, "r²SCAN+rVV10": 2.14, "optB88-vdW": 1.66, "RPBE": 3.8}, "in_rev-vdW-DF2": {"copies_by_their_bonds": {"N to 1 Mo and 2 Si": 4}, "bonds_to_the_slab_Å": {"N–Mo": "2.32", "N–Si": "1.80 to 1.84"}, "to_the_nearest_other_copy_Å": "3.94 to 3.95", "mean_bader_charge_e": -1.46, "work_function_eV": 3.35, "largest_move_of_a_slab_atom_Å": 0.28, "structure_Å": "C -0.32 5.29 2.75; C 0.99 5.78 2.11; C 2.17 5.00 2.69; C 1.17 7.27 2.40; N 0.89 5.53 0.61; C 7.59 13.70 2.40; C 7.40 12.21 2.11; C 6.09 11.73 2.75; C 8.58 11.43 2.69; N 7.31 11.95 0.62; C 7.59 7.27 2.40; C 7.41 5.78 2.11; C 6.10 5.30 2.75; C 8.59 5.00 2.69; N 7.31 5.53 0.62; C 1.15 13.70 2.40; C 0.98 12.21 2.11; C -0.33 11.71 2.75; C 2.16 11.42 2.69; N 0.88 11.95 0.61"}}, {"copies": 5, "per_nm²": 3.0, "each_further_copy_eV": {"rev-vdW-DF2": 3.07, "r²SCAN+rVV10": 3.26, "optB88-vdW": 2.9, "RPBE": 5.81, "range": "2.91 eV, 77% of their mean size (0.36 eV without RPBE)", "signs": "agree"}, "mean_of_all_copies_eV": {"rev-vdW-DF2": 2.05, "r²SCAN+rVV10": 2.36, "optB88-vdW": 1.91, "RPBE": 4.2}, "in_rev-vdW-DF2": {"copies_by_their_bonds": {"N to 1 Mo and 2 Si": 5}, "bonds_to_the_slab_Å": {"N–Mo": "2.32 to 2.42", "N–Si": "1.80 to 1.85"}, "to_the_nearest_other_copy_Å": "3.16 to 3.68", "mean_bader_charge_e": -1.46, "work_function_eV": 3.1, "largest_move_of_a_slab_atom_Å": 0.45, "structure_Å": "C 10.49 4.72 2.37; C 9.00 4.56 2.13; C 8.44 3.41 2.99; C 8.28 5.84 2.55; N 8.74 4.24 0.67; C 13.23 2.31 2.37; C 12.43 1.03 2.17; C 11.20 1.12 3.06; C 13.32 -0.13 2.64; N 12.03 0.87 0.69; C 4.38 10.39 2.46; C 4.06 8.93 2.12; C 2.68 8.56 2.69; C 5.11 7.99 2.72; N 4.03 8.74 0.62; C 10.54 10.70 2.29; C 9.03 10.65 2.09; C 8.50 9.42 2.82; C 8.33 11.89 2.65; N 8.74 10.52 0.61; C 4.76 4.00 2.43; C 4.54 2.52 2.15; C 3.44 2.05 3.10; C 5.76 1.64 2.48; N 4.16 2.30 0.69"}}, {"copies": 6, "per_nm²": 3.6, "each_further_copy_eV": {"rev-vdW-DF2": 3.42, "r²SCAN+rVV10": 3.61, "optB88-vdW": 3.28, "RPBE": 6.18, "range": "2.90 eV, 70% of their mean size (0.33 eV without RPBE)", "signs": "agree"}, "mean_of_all_copies_eV": {"rev-vdW-DF2": 2.28, "r²SCAN+rVV10": 2.57, "optB88-vdW": 2.14, "RPBE": 4.53}, "in_rev-vdW-DF2": {"copies_by_their_bonds": {"N to 1 Mo and 2 Si": 6}, "bonds_to_the_slab_Å": {"N–Mo": "2.31 to 2.46", "N–Si": "1.80 to 1.85"}, "to_the_nearest_other_copy_Å": "3.09 to 3.20", "mean_bader_charge_e": -1.47, "work_function_eV": 2.84, "largest_move_of_a_slab_atom_Å": 0.47, "structure_Å": "C 10.46 10.84 2.26; C 8.96 10.85 2.09; C 8.36 9.71 2.93; C 8.32 12.15 2.58; N 8.68 10.60 0.63; C 4.80 4.03 2.41; C 4.51 2.56 2.15; C 3.36 2.19 3.09; C 5.66 1.63 2.52; N 4.14 2.33 0.69; C 10.47 4.42 2.25; C 8.96 4.42 2.09; C 8.37 3.28 2.93; C 8.33 5.72 2.58; N 8.68 4.18 0.63; C 4.79 10.46 2.41; C 4.50 8.99 2.15; C 3.35 8.62 3.09; C 5.65 8.05 2.52; N 4.14 8.76 0.69; C 0.35 2.27 2.39; C -0.44 0.99 2.20; C -1.65 1.07 3.13; C 0.47 -0.17 2.64; N -0.85 0.85 0.72; C 11.20 7.50 3.13; C 12.41 7.42 2.20; C 13.32 6.26 2.64; C 13.20 8.70 2.39; N 12.00 7.28 0.72"}}, {"copies": 7, "per_nm²": 4.2, "mean_of_all_copies_eV": {"rev-vdW-DF2": 2.69, "r²SCAN+rVV10": 3.01, "optB88-vdW": 2.53, "RPBE": 5.0}, "in_rev-vdW-DF2": {"copies_by_their_bonds": {"N to 1 Mo and 2 Si": 6, "N to 1 Si": 1}, "bonds_to_the_slab_Å": {"N–Mo": "2.29 to 2.44", "N–Si": "1.64 to 1.84"}, "to_the_nearest_other_copy_Å": "2.97 to 3.19", "mean_bader_charge_e": -1.43, "work_function_eV": 3.19, "largest_move_of_a_slab_atom_Å": 0.87, "structure_Å": "C 0.73 7.22 2.43; C 1.22 5.82 2.08; C 2.70 5.71 2.36; C 0.55 4.77 2.96; N 0.91 5.55 0.61; C 10.42 11.15 2.20; C 8.94 11.00 1.99; C 8.43 9.90 2.89; C 8.21 12.28 2.36; N 8.72 10.62 0.55; C 0.13 13.55 2.55; C 0.90 12.27 2.20; C 2.36 12.45 2.55; C 0.41 11.09 3.08; N 0.79 11.96 0.70; C 5.30 3.68 2.43; C 4.46 2.44 2.20; C 3.15 2.56 3.03; C 5.27 1.26 2.73; N 4.17 2.25 0.71; C 11.10 8.73 4.37; C 10.33 7.47 3.89; C 8.90 7.48 4.55; C 11.06 6.32 4.64; N 10.32 7.35 2.43; C 10.46 4.03 2.33; C 8.97 3.91 2.06; C 8.56 2.52 2.54; C 8.22 5.03 2.78; N 8.74 4.02 0.57; C 5.10 10.45 2.21; C 4.56 9.03 2.11; C 3.33 8.96 3.02; C 5.60 8.02 2.64; N 4.20 8.71 0.67"}}, {"copies": 8, "per_nm²": 4.8, "mean_of_all_copies_eV": {"rev-vdW-DF2": 3.1, "r²SCAN+rVV10": 3.46, "optB88-vdW": 2.9, "RPBE": 5.28}, "in_rev-vdW-DF2": {"copies_by_their_bonds": {"N to 1 Mo and 2 Si": 4, "N to 1 Si": 4}, "bonds_to_the_slab_Å": {"N–Mo": "2.24 to 2.35", "N–Si": "1.62 to 1.81"}, "to_the_nearest_other_copy_Å": "2.88 to 3.11", "mean_bader_charge_e": -1.33, "work_function_eV": 4.04, "largest_move_of_a_slab_atom_Å": 0.9, "structure_Å": "C 9.67 10.63 2.69; C 8.35 10.57 1.99; C 7.65 9.28 2.28; C 7.45 11.71 2.45; N 8.54 10.59 0.50; C 0.66 6.82 2.42; C 0.82 5.40 1.95; C 2.07 4.76 2.52; C -0.34 4.53 2.36; N 0.87 5.38 0.46; C 5.93 1.53 3.57; C 4.45 1.19 3.41; C 3.62 2.38 3.91; C 4.18 0.03 4.40; N 4.17 0.87 2.03; C 11.59 8.49 4.25; C 10.53 7.40 3.91; C 9.29 7.79 4.75; C 10.98 6.08 4.58; N 10.29 7.22 2.46; C 4.12 6.85 4.54; C 3.73 8.02 3.61; C 4.78 9.14 3.81; C 2.38 8.53 4.20; N 3.70 7.63 2.20; C 1.03 13.45 2.44; C 1.08 11.99 2.02; C 2.35 11.25 2.42; C -0.09 11.22 2.62; N 0.91 11.89 0.52; C 8.94 1.24 4.27; C 10.35 1.16 3.68; C 11.13 0.19 4.60; C 11.01 2.52 3.87; N 10.30 0.82 2.26; C 8.13 4.28 2.60; C 7.01 5.18 2.08; C 7.09 6.49 2.78; C 5.64 4.58 2.32; N 7.17 5.36 0.57"}}], "denser_layers": "The search stopped once further copies bound over 3.5 eV more weakly than a lone one on PET-MAD. Beyond 7 in the cell further copies bind over 3.5 eV more weakly than a lone one in rev-vdW-DF2, so those rows are forced packings. A real layer may saturate well before that, or take up more by rebuilding the face further.", "lower_structures": ["In rev-vdW-DF2, with 8 in the cell, a start in which one of the slab's atoms left its site ended 0.87 eV a cell lower, so that layer is at best metastable."], "whether_the_methods_agree_on_further_copies": {"margin_eV": 0.05, "on_each_member's_sign": {"agree": 6, "disagree": 0}, "on_each_pair's_order": {"agree": 13, "disagree": 0, "too_close_to_tell": 2}}, "doubts": ["Some of these results are doubtful; see the notes after them."], "notes_on_the_results": {"doubts": ["With 7, 8 in the cell, atoms of the slab move by up to 0.9 Å, which the listed structures don't show. So those energies include a lifting of atoms or a rebuilding of the face, which wasn't searched for itself. They can lie several eV a cell above the lowest, so no further copy's energy is listed between such a row and the next."]}, "run_times": ["a search for a fragment's layers with the learned potential PET-MAD (224 atoms): 6,146 s on 16 vCPUs (AMD EPYC).", "anneals by molecular dynamics, and relaxations with a learned potential, and not DFT, 8 runs (126 to 224 atoms): 52 to 145 s each on one shared H100.", "relaxations with a learned potential, and not DFT, 8 runs (126 to 224 atoms): 1 to 3 s each on one shared H100.", "rev-vdW-DF2 relaxation of a slab in our DFT code, 31 runs (112 to 224 atoms): 64 to 516 s each on 16 vCPUs (AMD EPYC).", "rev-vdW-DF2 single point on a slab in our DFT code, with a search for lower electronic states, 10 runs (112 to 224 atoms): 41 to 309 s each on 16 vCPUs (AMD EPYC).", "r²SCAN+rVV10 single point on a slab in our DFT code, with a search for lower electronic states, 9 runs (112 to 224 atoms): 120 to 224 s each on 16 vCPUs (AMD EPYC).", "optB88-vdW single point on a slab in our DFT code, with a search for lower electronic states, 9 runs (112 to 224 atoms): 39 to 88 s each on 16 vCPUs (AMD EPYC).", "RPBE single point on a slab in our DFT code, with a search for lower electronic states, 9 runs (112 to 224 atoms): 36 to 58 s each on 16 vCPUs (AMD EPYC)."]}